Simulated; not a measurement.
{"formula": "Ba3Zn5In2O11", "space_group": "F-43m", "property": "surface energy and band edges", "of": {"face": "(1 0 0)", "termination": "half a plane of Zn, with Ba at 0.59 Å beneath it as cut"}, "method": {"name": "r²SCAN on a slab, with HSE06 for the band edges that are marked so", "program": "dft", "known_error": "In our tests on ten faces, ionisation energies were on average 0.4 eV off in HSE06 and 0.8 in r²SCAN, and up to 1.1 and 1.7 too low (MgO), and seven faces' affinities 0.3 and 0.4 eV off on average, and up to 0.9 and 1.2; the surface energy is untested."}, "notes": ["The band edges are the crystal's own, and leave out the face's states in the gap.", "The cut leaves half of one plane on each side, and a face that ends in a whole plane can have very different values.", "The slab is bare and stoichiometric. A learned potential (PET-OMat) chose its cut and starting positions, from which r²SCAN relaxed it, with its middle held. A reconstruction may have been missed.", "The remaining notes are on the crystal's structure and ground state.", "The gap of an oxide of Zn, Cd, In or tetravalent Sn in r²SCAN is often half the real one."], "caution": "Some of these results are doubtful; see the notes after them.", "values": {"surface_energy_J_per_m2": 1.42, "ionisation_energy_eV": 3.92, "electron_affinity_eV": 1.63, "ionisation_energy_hse06_eV": 4.61, "electron_affinity_hse06_eV": 1.21, "gap_at_face_eV": 2.08, "empty_surface_states_below_conduction_bottom_eV": 0.21, "tensile_surface_stress_averaged_over_directions_N_per_m": 0.1, "outer_atoms_move_out_from_slab_middle_A": {"Zn": -0.64}}, "structure": {"cell": {"a": 13.357}, "sites": [["Ba", "24f", 0.2061, 0, 0], ["Zn", "16e", 0.4169, 0.4169, 0.4169], ["Zn", "24g", 0.0818, 0.25, 0.25], ["In", "16e", 0.6651, 0.6651, 0.6651], ["O", "4a", 0, 0, 0], ["O", "4b", 0.5, 0.5, 0.5], ["O", "16e", 0.1584, 0.1584, 0.1584], ["O", "16e", 0.8315, 0.8315, 0.8315], ["O", "48h", 0.1656, 0.1656, 0.5024]], "relaxed_in": "r²SCAN", "starting_structure": "a measured one from the Crystallography Open Database", "slab": {"atoms": 126, "thickness_A": 20.0, "surface_cell": {"a": 9.44, "b": 9.44, "gamma": 90.0}}}, "ground_state": {"method": "r²SCAN", "program": "dft", "energy_above_hull_meV_per_atom": 0, "magnetic_order": "none"}, "notes_on_the_results": {"notes": ["Relaxing forms new Ba–O bonds of 2.47 Å in place of severed ones.", "It moves Ba atoms by up to 2.5 Å, so the values are of a face that has rearranged, and may no longer end as it was cut.", "The surface stress isn't converged with thickness: a thinner slab gives -0.1 N/m.", "The cut breaks 9.0 Ba–O (2.80 Å), 9.0 Zn–O (1.95 to 2.01 Å) and 4.5 In–O (2.22 Å) bonds per nm², for the two new faces together.", "Another cut of this face, which the learned potential puts about as low or lower, wasn't calculated to the end or failed a check."]}, "run_times": {"this_property": ["The learned potential PET-OMat, first guess at the structure, which DFT may not use (42 atoms): 16 s on 4 vCPUs (Intel Xeon).", "The learned potential PET-OMat, screening and relaxations of candidate slabs, 5 runs: from 2.6 min (at most 128 atoms, 1 face) to 7.8 min (at most 200 atoms, 4 faces) on 16 vCPUs (AMD EPYC), summing to 22 min.", "r²SCAN single point, 19 runs: from 30 s (84 atoms, 4 k-points, cell with vacuum) to 15 min (210 atoms, 30 k-points, cell with vacuum) on 16 vCPUs, summing to 75 min.", "r²SCAN single point, 4 runs (42 atoms): from 63 s to 75 s (both of those: 36 k-points) on 4 vCPUs (AMD EPYC), summing to 4.4 min.", "r²SCAN single point (210 atoms, 36 k-points, cell with vacuum): 14 min on 32 vCPUs (AMD EPYC).", "r²SCAN relaxation in a fixed cell, 4 runs (4 k-points, cell with vacuum): from 89 s (84 atoms, 8 steps) to 3.0 min (210 atoms, 7 steps) on 16 vCPUs (AMD EPYC), summing to 8.2 min.", "r²SCAN single point with band energies, 2 runs (cell with vacuum): 4.0 min (126 atoms, 9 k-points, bands at 14 k-points) and 8.3 min (210 atoms, 6 k-points, bands at 12 k-points) on 16 vCPUs (AMD EPYC).", "r²SCAN single point with band energies (42 atoms, 16 k-points, bands at 1 k-point): 19 s on 4 vCPUs (AMD EPYC).", "HSE06 single point with band energies (42 atoms, 16 k-points, bands at 1 k-point): 55 s on 16 vCPUs (AMD EPYC).", "HSE06 single point, 2 runs (cell with vacuum): 3.1 min (84 atoms, 4 k-points) and 3.2 min (126 atoms, 2 k-points) on 16 vCPUs (AMD EPYC).", "Together these used 41 vCPU-hours.", "These runs were for 7 cuts of its faces together."]}}